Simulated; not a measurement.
{"formula": "Ti3Ta2Al2", "space_group": "R-3m", "property": "plasma frequency and Fermi velocity", "method": {"name": "r²SCAN", "program": "The DFT code and BoltzTraP2 26.3.1", "known_error": "In our tests on 28 metals, its plasma frequencies missed the measured ones by 13% in the median and were mostly too high, most of all in the magnets Fe and FeSn, at 1.7 and 2.6 times the measured."}, "notes": ["BoltzTraP2 interpolated the bands from 264 irreducible k-points. The sums over the Fermi surface are at 300 K, without spin–orbit coupling. The plasma frequency is Drude's, unscreened. All electrons are taken to have one mean free path λ, which isn't calculated. Correlations that make electrons heavier are left out.", "These are the figures of the magnetic order that is given, and can change much with that order."], "caution": "The crystal's structure or ground state is in some doubt; see the notes after the results.", "structure": {"cell": {"a": 4.534, "c": 20.043}, "sites": [["Ti", "3a", 0, 0, 0], ["Ti", "6c", 0, 0, 0.4248], ["Ta", "6c", 0, 0, 0.1389], ["Al", "6c", 0, 0, 0.2778]], "relaxed_in": "r²SCAN", "starting_structure": "a calculated one from the Alexandria database"}, "values": {"plasma_frequency_eV": 1.86, "rms_fermi_velocity_1e5_m_per_s": 1.58, "resistivity_times_mean_free_path_1e-16_ohm_m2": 25.6, "lowest_plasma_frequency_eV": 1.56, "highest_plasma_frequency_eV": 1.99, "resistivity_times_mean_free_path_along_best_axis_1e-16_ohm_m2": 23.5, "resistivity_times_mean_free_path_along_worst_axis_1e-16_ohm_m2": 31.1}, "ground_state": {"method": "r²SCAN", "program": "dft", "energy_above_hull_meV_per_atom": 78, "magnetic_order": "antiferromagnetic"}, "notes_on_the_results": {"notes": ["The plasma frequency is 1.99 eV in the ab plane and 1.56 along c, with a root mean square of 1.86. On their own k-mesh, these sums have 0.90 states per eV and atom at the Fermi level.", "The resistivity times λ is 23.5 × 10⁻¹⁶ Ω m² in the ab plane and 31.1 along c, with a harmonic mean of 25.6.", "The remaining notes are on the crystal's structure and ground state.", "DFT often gives a metal weak moments that the real one lacks, so this one's may not be real."]}, "run_times": {"this_property": ["r²SCAN single point with band energies, 5 runs (14 atoms, 432 k-points, spin-polarised): from 15 s (bands at 48 k-points) to 48 s (bands at 320 k-points) on 16 vCPUs (AMD EPYC), summing to 2.4 min.", "BoltzTraP2, band interpolation and Boltzmann transport, 3 runs (14 atoms, 20 bands): from 7 s (264 irreducible k-points) to 8 s (111 irreducible k-points) on 4 vCPUs (AMD EPYC), summing to 23 s.", "Together these used 39 vCPU-minutes."]}}